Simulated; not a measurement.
{"formula": "MgS", "space_group": "F-43m", "property": "point defect", "of": {"defect": "O on S's site"}, "method": {"name": "HSE06 supercell at one k-point, with the atoms held where r²SCAN left them after a search in PBEsol, and corrected for its size", "program": "VASP 6.6.1, with our DFT code for the band gap and the permittivities, and pydefect 0.10.1 for the correction", "known_error": "This sort of defect wasn't checked systematically, but donors' levels deeper than 0.1 eV were 0.3 eV from measured ones on average, and anion vacancies' 0.5 eV; it binds localised holes less deeply than our study in r²SCAN, by up to 2 eV in the widest gaps."}, "notes": ["An electron that might trap itself beside it wasn't sought.", "The remaining notes are on the crystal's structure and ground state.", "The gap in r²SCAN is typically 20 to 30% too narrow, by our tests."], "caution": "Some of these results are doubtful; see the notes after them.", "values": {"stable_charges": null, "transition_levels": null}, "structure": {"cell": {"a": 5.663}, "sites": [["Mg", "4a", 0, 0, 0], ["S", "4c", 0.25, 0.25, 0.25]], "relaxed_in": "r²SCAN", "starting_structure": "a calculated one from the Open Quantum Materials Database"}, "ground_state": {"method": "r²SCAN", "program": "our DFT code", "energy_above_hull_meV_per_atom": 31, "magnetic_order": "none"}, "notes_on_the_results": {"notes": ["Charges from +2 to −2 were calculated, in a supercell of 54 atoms whose images lie 12.0 Å apart. There, at one mean-value k-point, away from Γ, VASP relaxed 16 defect structures with PBEsol, and then, with r²SCAN, the best at each charge that the defect held. A relaxation stops, often at its first step in the second functional, once it is predicted to gain under 4 meV more in the first or 8 meV in the second, and that gain is counted. One that runs out of steps may have up to 50 meV left. The size correction (after Kumagai and Oba) uses a static permittivity of 6.2.", "VASP then ran HSE06 on three of the defect's structures and on the perfect cell, with the atoms held. Those are the states that were stable in r²SCAN or might become so, and the hybrid hasn't tested any other charge. The valence-band top is the perfect cell's highest level, moved by r²SCAN's step from its k-point to the true top, and the gap of 4.5 eV is HSE06's by our DFT code.", "Its levels in HSE06 aren't settled, since the study in r²SCAN, with self-interaction taken out, traps a hole on it, and the hybrid binds it less than that study does, and by under 0.6 eV if at all, on a structure from that study.", "Counting from the valence-band top, the study from r²SCAN's energies, in the same gap, has (+1/0) at 0.41 eV. That study's energy at a charge of +1 isn't plain r²SCAN's, whose self-interaction tends to spread a carrier. The trapped hole's energy is taken from its orbital, as calculated in the same structure without that carrier.", "These further numbers aren't settled. By HSE06's own states, at +1, 0 and −1, (+1/0) lies 0.07 eV inside the valence band, and the charge is 0 throughout the gap.", "The remaining notes are on the crystal's structure and ground state.", "The crystal lies 31 meV per atom above another structure of this formula, a measured one (COD 9008672) in space group Fm-3m."]}, "run_times": {"this_property": ["Our DFT code, r²SCAN single point (2 atoms, 6×6×6 k-mesh): 3 s on 4 vCPUs (Intel Xeon Platinum 8488C).", "Our DFT code, HSE06 single point with band energies (2 atoms, 5×5×5 k-mesh, bands at 2 k-points): 6 s on 16 vCPUs (AMD EPYC).", "Our DFT code, r²SCAN single point with band energies (2 atoms, 7×7×7 k-mesh, bands at 4 k-points): 3 s on 4 vCPUs (AMD EPYC 9R45).", "Our DFT code, r²SCAN DFPT Γ-point phonons, permittivity and Born charges with their ground state (2 atoms, 6×6×6 k-mesh, further k-points of its own for the field's response): 6 s on 4 vCPUs (Intel Xeon 6975P-C).", "pydefect, finite-size charge corrections, 21 runs: 1 to 3 s each on 4 vCPUs (AMD EPYC), summing to 44 s.", "Its runs, timed or not, include those on the perfect crystal, and the semilocal search for the defect's structures."]}}